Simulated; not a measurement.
{"formula": "Ba2Al2O5", "space_group": "Imma", "property": "band gap under pressure", "method": {"name": "r²SCAN, from cells of slightly less and more volume with the shape and atoms relaxed, at 0 K", "program": "dft", "known_error": "In our tests of r²SCAN on nine mostly stiff crystals without moments, the gap's dE/d ln V was on average 1.0 eV from the measured one and its dE/dP 7 meV per GPa, though a soft crystal's error per GPa can be many times that."}, "notes": ["The remaining notes are on the crystal's structure and ground state.", "The gap in r²SCAN is typically 20 to 30% too narrow, by our tests."], "caution": "Some of these results are doubtful; see the notes after them.", "values": {"gap_slope_with_pressure_meV_per_GPa": 8.8, "gap_slope_with_log_volume_eV": -1.12, "least_direct_gap_slope_with_log_volume_eV": -1.12, "hydrostatic_bulk_modulus_GPa": 128}, "structure": {"cell": {"a": 5.687, "b": 14.811, "c": 5.812}, "sites": [["Ba", "8h", 0, 0.1184, 0.5072], ["Al", "4a", 0, 0, 0], ["Al", "4e", 0, 0.25, 0.0748], ["O", "4c", 0.25, 0.25, 0.25], ["O", "8g", 0.25, 0.0063, 0.25], ["O", "8h", 0, 0.1399, 0.9576]], "relaxed_in": "r²SCAN", "starting_structure": "a guess, made by putting other elements into a known structure and scaling its cell"}, "ground_state": {"method": "r²SCAN", "program": "dft", "energy_above_hull_meV_per_atom": 141, "band_gap_eV": 3.22, "magnetic_order": "none"}, "notes_on_the_results": {"notes": ["With 2% less and more volume (steps of 0.02 in ln V), and the shape and atoms relaxed, the pressure changes by +2.68 and −2.45 GPa, which is a bulk modulus of 128 GPa. Each 1% of volume changes a by 0.28%, b by 0.43% and c by 0.29%.", "The r²SCAN gap changes by +21 meV when squeezed and by −24 meV when stretched, so dE/d ln V is −1.12 eV and dE/dP is 8.8 meV per GPa.", "The gap stays direct, so the least direct gap has nearly the same slope.", "Its elastic constants didn't settle whether the structure is mechanically stable, and these results are for it with its symmetry kept.", "The remaining notes are on the crystal's structure and ground state.", "The crystal's relaxation began in space group Ima2 with 18 atoms in the primitive cell, and ended within 0.03 Å of the higher symmetry of space group Imma."]}, "run_times": {"this_property": ["r²SCAN relaxation in a fixed cell, 8 runs (18 atoms, 147 k-points): from 8 s to 15 s (both of those: 1 step) on 16 vCPUs, summing to 92 s.", "r²SCAN single point with band energies, 3 runs (18 atoms, bands at 46 k-points): from 12 s to 15 s (both of those: 36 k-points) on 4 vCPUs (AMD EPYC), summing to 40 s.", "Together these used 27 vCPU-minutes."]}}